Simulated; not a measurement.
{"material": "amorphous Ti₀.₈Sr₀.₂O₁.₈ on 4H-SiC", "family": "amorphous insulators on GaN and silicon carbide", "design": {"channel": "4H-SiC", "host": "Ti", "guest": "Sr", "share": 0.2, "nitrogen": 0}, "what": "one periodic stack of amorphous Ti₀.₈Sr₀.₂O₁.₈ and 4H-SiC(0001), with two interfaces", "formula": "Sr7Ti28C120H24O75Si120", "method": "Quenched from the melt with the learned potential PET-MAD, and partly relaxed in r²SCAN with the channel's inner planes held. The barriers use this stack's line-up, HSE06 edges for the channel, and dielectric-dependent PBE0 edges for the vibrating glass. The channel is two mirrored halves, whose backs are capped with hydrogen and face each other across a gap.", "check_against_measurements": {"summary": "Barriers for holes were compared with 18 photoemission values from three groups, mostly of simple oxides on GaN. A change of insulator within one group's values was 0.63 eV off, against 1.03 eV for predicting no change, but among the metal oxides alone it was hardly better than predicting no change. Barriers for electrons failed the same check (1.6 eV off, no better than no change), and oxynitrides, the interface's own dipole and the other properties are unchecked.", "properties": {"barrier for holes": {"bar": "missed, with an error in a change of 0.63 eV, where 0.5 was allowed and predicting no change gives 1.03", "least_change_taken_as_resolved": "0.65 eV"}}, "failed": {"barrier for electrons": "an error in a change of 1.63 eV, against a bar of 0.50 and 1.60 for predicting no change"}}, "known_limit": "Against 12 measured cases on GaN and SiC, ten of this method's conduction edges were within about 0.8 eV, as often high as low. MgO's was about 3 eV too low, and that of an oxide of Al and Ti 1.5 eV too high. So a change in the barrier for electrons between insulators was no better than predicting none.", "caveats": ["By our own rule, a cell is partly crystallised if its cations' strongest Bragg peak is over half a perfect crystal's. Glassy ones have 0.15 to 0.4 of it, and some lie between.", "The hybrid's gaps of these glasses can miss those of real films by about 2 eV either way. Silica's is 9.9 eV against a measured 8.9 (Afanas'ev and Stesmans, 2000), and MgO's barriers on GaN are 2.3 eV for holes and 0.1 for electrons, against a measured 1.2 and 2.8 (Supardan and colleagues, 2019)."], "quench_ps": 13.8, "partly_crystallised": false, "strongest_bragg_peak_of_the_cations": 0.196, "barriers_ev": {"electrons": -0.309, "holes": 2.153}, "r2scan_gap_at_one_k_point_ev": 1.417, "largest_force_left_ev_angstrom": 0.444, "structure_from_learned_potential": {"lattice_angstrom": [[9.228, 5.328, 0.0], [-9.228, 5.328, 0.0], [0.0, 0.0, 44.454]], "sites_fractional": [["Si", 0.0054, 0.5036, 0.6184], ["Si", 0.1675, 0.8326, 0.6161], ["Si", 0.9997, 0.0021, 0.6171], ["Si", 0.1712, 0.3346, 0.6163], ["Si", 0.3324, 0.6662, 0.616], ["Si", 0.3327, 0.1664, 0.6164], ["Si", 0.4994, 0.501, 0.6152], ["Si", 0.6633, 0.8321, 0.617], ["Si", 0.5013, 0.9967, 0.6168], ["Si", 0.6668, 0.3316, 0.6168], ["Si", 0.8302, 0.6646, 0.6169], ["Si", 0.8343, 0.1685, 0.6195], ["C", 0.1674, 0.6669, 0.6018], ["C", 0.3351, 0.001, 0.6029], ["C", 0.1671, 0.1663, 0.602], ["C", 0.3341, 0.5011, 0.6018], ["C", 0.4987, 0.8316, 0.6017], ["C", 0.5004, 0.3331, 0.6027], ["C", 0.6663, 0.6671, 0.6022], ["C", 0.8321, 0.9998, 0.6037], ["C", 0.6665, 0.1661, 0.6032], ["C", 0.8347, 0.499, 0.6034], ["C", 0.9983, 0.8331, 0.6036], ["C", 0.003, 0.335, 0.6038], ["Si", 0.1666, 0.6663, 0.5598], ["Si", 0.3339, 0.0003, 0.5601], ["Si", 0.1664, 0.1665, 0.5598], ["Si", 0.3332, 0.5003, 0.5596], ["Si", 0.4997, 0.8331, 0.5597], ["Si", 0.5, 0.333, 0.5599], ["Si", 0.6667, 0.667, 0.5598], ["Si", 0.833, 0.0002, 0.5607], ["Si", 0.6668, 0.1666, 0.5604], ["Si", 0.8338, 0.4996, 0.5604], ["Si", 0.9993, 0.8332, 0.5604], ["Si", 0.0003, 0.3337, 0.5608], ["C", 0.1667, 0.5, 0.5458], ["C", 0.3333, 0.8333, 0.5458], ["C", 0.1667, 1.0, 0.5458], ["C", 0.3333, 0.3333, 0.5458], ["C", 0.5, 0.6667, 0.5458], ["C", 0.5, 0.1667, 0.5458], ["C", 0.6667, 0.5, 0.5458], ["C", 0.8333, 0.8333, 0.5458], ["C", 0.6667, 1.0, 0.5458], ["C", 0.8333, 0.3333, 0.5458], ["C", 0.0, 0.6667, 0.5458], ["C", 0.0, 0.1667, 0.5458], ["Si", 0.1667, 0.5, 0.5032], ["Si", 0.3333, 0.8333, 0.5032], ["Si", 0.1667, 1.0, 0.5032], ["Si", 0.3333, 0.3333, 0.5032], ["Si", 0.5, 0.6667, 0.5032], ["Si", 0.5, 0.1667, 0.5032], ["Si", 0.6667, 0.5, 0.5032], ["Si", 0.8333, 0.8333, 0.5032], ["Si", 0.6667, 1.0, 0.5032], ["Si", 0.8333, 0.3333, 0.5032], ["Si", 0.0, 0.6667, 0.5032], ["Si", 0.0, 0.1667, 0.5032], ["C", 0.1667, 0.6667, 0.489], ["C", 0.3333, 0.0, 0.489], ["C", 0.1667, 0.1667, 0.489], ["C", 0.3333, 0.5, 0.489], ["C", 0.5, 0.8333, 0.489], ["C", 0.5, 0.3333, 0.489], ["C", 0.6667, 0.6667, 0.489], ["C", 0.8333, 0.0, 0.489], ["C", 0.6667, 0.1667, 0.489], ["C", 0.8333, 0.5, 0.489], ["C", 0.0, 0.8333, 0.489], ["C", 0.0, 0.3333, 0.489], ["Si", 0.1667, 0.6667, 0.4465], ["Si", 0.3333, 0.0, 0.4465], ["Si", 0.1667, 0.1667, 0.4465], ["Si", 0.3333, 0.5, 0.4465], ["Si", 0.5, 0.8333, 0.4465], ["Si", 0.5, 0.3333, 0.4465], ["Si", 0.6667, 0.6667, 0.4465], ["Si", 0.8333, 0.0, 0.4465], ["Si", 0.6667, 0.1667, 0.4465], ["Si", 0.8333, 0.5, 0.4465], ["Si", 0.0, 0.8333, 0.4465], ["Si", 0.0, 0.3333, 0.4465], ["C", 1.0, 0.5, 0.4325], ["C", 0.1667, 0.8333, 0.4325], ["C", 0.0, 0.0, 0.4325], ["C", 0.1667, 0.3333, 0.4325], ["C", 0.3333, 0.6667, 0.4325], ["C", 0.3333, 0.1667, 0.4325], ["C", 0.5, 0.5, 0.4325], ["C", 0.6667, 0.8333, 0.4325], ["C", 0.5, 1.0, 0.4325], ["C", 0.6667, 0.3333, 0.4325], ["C", 0.8333, 0.6667, 0.4325], ["C", 0.8333, 0.1667, 0.4325], ["Si", 1.0, 0.5, 0.3899], ["Si", 0.1667, 0.8333, 0.3899], ["Si", 0.0, 0.0, 0.3899], ["Si", 0.1667, 0.3333, 0.3899], ["Si", 0.3333, 0.6667, 0.3899], ["Si", 0.3333, 0.1667, 0.3899], ["Si", 0.5, 0.5, 0.3899], ["Si", 0.6667, 0.8333, 0.3899], ["Si", 0.5, 1.0, 0.3899], ["Si", 0.6667, 0.3333, 0.3899], ["Si", 0.8333, 0.6667, 0.3899], ["Si", 0.8333, 0.1667, 0.3899], ["C", 0.1667, 0.6667, 0.3757], ["C", 0.3333, 0.0, 0.3757], ["C", 0.1667, 0.1667, 0.3757], ["C", 0.3333, 0.5, 0.3757], ["C", 0.5, 0.8333, 0.3757], ["C", 0.5, 0.3333, 0.3757], ["C", 0.6667, 0.6667, 0.3757], ["C", 0.8333, 0.0, 0.3757], ["C", 0.6667, 0.1667, 0.3757], ["C", 0.8333, 0.5, 0.3757], ["C", 0.0, 0.8333, 0.3757], ["C", 0.0, 0.3333, 0.3757], ["H", 0.1667, 0.6667, 0.3516], ["H", 0.3333, 0.0, 0.3516], ["H", 0.1667, 0.1667, 0.3516], ["H", 0.3333, 0.5, 0.3516], ["H", 0.5, 0.8333, 0.3516], ["H", 0.5, 0.3333, 0.3516], ["H", 0.6667, 0.6667, 0.3516], ["H", 0.8333, 0.0, 0.3516], ["H", 0.6667, 0.1667, 0.3516], ["H", 0.8333, 0.5, 0.3516], ["H", 0.0, 0.8333, 0.3516], ["H", 0.0, 0.3333, 0.3516], ["Si", 0.9974, 0.503, 0.0007], ["Si", 0.1671, 0.8406, 0.9999], ["Si", 0.0004, 0.0022, 0.0006], ["Si", 0.167, 0.3454, 0.9967], ["Si", 0.3307, 0.6717, 0.0012], ["Si", 0.3379, 0.17, 0.9988], ["Si", 0.4984, 0.5015, 0.9998], ["Si", 0.6682, 0.8344, 0.0003], ["Si", 0.5046, 0.0016, 0.9996], ["Si", 0.6686, 0.3373, 0.0002], ["Si", 0.8353, 0.6719, 0.9999], ["Si", 0.8336, 0.1689, 0.9994], ["C", 0.1637, 0.6704, 0.0145], ["C", 0.3377, 0.0039, 0.0137], ["C", 0.169, 0.1741, 0.0114], ["C", 0.3329, 0.5039, 0.0135], ["C", 0.5011, 0.8343, 0.0142], ["C", 0.5013, 0.336, 0.014], ["C", 0.6663, 0.6676, 0.0138], ["C", 0.8338, 0.0027, 0.0144], ["C", 0.6685, 0.1706, 0.0139], ["C", 0.8328, 0.5038, 0.0142], ["C", 0.0001, 0.837, 0.0151], ["C", 0.9997, 0.336, 0.0133], ["Si", 0.1659, 0.6675, 0.0568], ["Si", 0.3343, 0.0009, 0.0563], ["Si", 0.1672, 0.1686, 0.0555], ["Si", 0.3329, 0.5002, 0.0563], ["Si", 0.5002, 0.8334, 0.0567], ["Si", 0.5001, 0.3334, 0.0565], ["Si", 0.6665, 0.6668, 0.0565], ["Si", 0.8334, 0.0004, 0.0567], ["Si", 0.6669, 0.1674, 0.0564], ["Si", 0.8332, 0.5007, 0.0567], ["Si", 0.9999, 0.8338, 0.0569], ["Si", 0.0002, 0.3335, 0.0562], ["C", 0.1667, 0.5, 0.0707], ["C", 0.3333, 0.8333, 0.0707], ["C", 0.1667, 1.0, 0.0707], ["C", 0.3333, 0.3333, 0.0707], ["C", 0.5, 0.6667, 0.0707], ["C", 0.5, 0.1667, 0.0707], ["C", 0.6667, 0.5, 0.0707], ["C", 0.8333, 0.8333, 0.0707], ["C", 0.6667, 1.0, 0.0707], ["C", 0.8333, 0.3333, 0.0707], ["C", 0.0, 0.6667, 0.0707], ["C", 0.0, 0.1667, 0.0707], ["Si", 0.1667, 0.5, 0.1133], ["Si", 0.3333, 0.8333, 0.1133], ["Si", 0.1667, 1.0, 0.1133], ["Si", 0.3333, 0.3333, 0.1133], ["Si", 0.5, 0.6667, 0.1133], ["Si", 0.5, 0.1667, 0.1133], ["Si", 0.6667, 0.5, 0.1133], ["Si", 0.8333, 0.8333, 0.1133], ["Si", 0.6667, 1.0, 0.1133], ["Si", 0.8333, 0.3333, 0.1133], ["Si", 0.0, 0.6667, 0.1133], ["Si", 0.0, 0.1667, 0.1133], ["C", 0.1667, 0.6667, 0.1275], ["C", 0.3333, 0.0, 0.1275], ["C", 0.1667, 0.1667, 0.1275], ["C", 0.3333, 0.5, 0.1275], ["C", 0.5, 0.8333, 0.1275], ["C", 0.5, 0.3333, 0.1275], ["C", 0.6667, 0.6667, 0.1275], ["C", 0.8333, 0.0, 0.1275], ["C", 0.6667, 0.1667, 0.1275], ["C", 0.8333, 0.5, 0.1275], ["C", 0.0, 0.8333, 0.1275], ["C", 0.0, 0.3333, 0.1275], ["Si", 0.1667, 0.6667, 0.1699], ["Si", 0.3333, 0.0, 0.1699], ["Si", 0.1667, 0.1667, 0.1699], ["Si", 0.3333, 0.5, 0.1699], ["Si", 0.5, 0.8333, 0.1699], ["Si", 0.5, 0.3333, 0.1699], ["Si", 0.6667, 0.6667, 0.1699], ["Si", 0.8333, 0.0, 0.1699], ["Si", 0.6667, 0.1667, 0.1699], ["Si", 0.8333, 0.5, 0.1699], ["Si", 0.0, 0.8333, 0.1699], ["Si", 0.0, 0.3333, 0.1699], ["C", 1.0, 0.5, 0.184], ["C", 0.1667, 0.8333, 0.184], ["C", 0.0, 0.0, 0.184], ["C", 0.1667, 0.3333, 0.184], ["C", 0.3333, 0.6667, 0.184], ["C", 0.3333, 0.1667, 0.184], ["C", 0.5, 0.5, 0.184], ["C", 0.6667, 0.8333, 0.184], ["C", 0.5, 1.0, 0.184], ["C", 0.6667, 0.3333, 0.184], ["C", 0.8333, 0.6667, 0.184], ["C", 0.8333, 0.1667, 0.184], ["Si", 1.0, 0.5, 0.2266], ["Si", 0.1667, 0.8333, 0.2266], ["Si", 0.0, 0.0, 0.2266], ["Si", 0.1667, 0.3333, 0.2266], ["Si", 0.3333, 0.6667, 0.2266], ["Si", 0.3333, 0.1667, 0.2266], ["Si", 0.5, 0.5, 0.2266], ["Si", 0.6667, 0.8333, 0.2266], ["Si", 0.5, 1.0, 0.2266], ["Si", 0.6667, 0.3333, 0.2266], ["Si", 0.8333, 0.6667, 0.2266], ["Si", 0.8333, 0.1667, 0.2266], ["C", 0.1667, 0.6667, 0.2407], ["C", 0.3333, 0.0, 0.2407], ["C", 0.1667, 0.1667, 0.2407], ["C", 0.3333, 0.5, 0.2407], ["C", 0.5, 0.8333, 0.2407], ["C", 0.5, 0.3333, 0.2407], ["C", 0.6667, 0.6667, 0.2407], ["C", 0.8333, 0.0, 0.2407], ["C", 0.6667, 0.1667, 0.2407], ["C", 0.8333, 0.5, 0.2407], ["C", 0.0, 0.8333, 0.2407], ["C", 0.0, 0.3333, 0.2407], ["H", 0.1667, 0.6667, 0.2648], ["H", 0.3333, 0.0, 0.2648], ["H", 0.1667, 0.1667, 0.2648], ["H", 0.3333, 0.5, 0.2648], ["H", 0.5, 0.8333, 0.2648], ["H", 0.5, 0.3333, 0.2648], ["H", 0.6667, 0.6667, 0.2648], ["H", 0.8333, 0.0, 0.2648], ["H", 0.6667, 0.1667, 0.2648], ["H", 0.8333, 0.5, 0.2648], ["H", 0.0, 0.8333, 0.2648], ["H", 0.0, 0.3333, 0.2648], ["O", 0.4851, 0.56, 0.7568], ["O", 0.4283, 0.2815, 0.9066], ["O", 0.0222, 0.7169, 0.7026], ["Ti", 0.496, 0.8222, 0.6776], ["O", 0.4326, 0.4931, 0.8803], ["O", 0.8021, 0.6446, 0.6536], ["O", 0.443, 0.6396, 0.7024], ["O", 0.3532, 0.1761, 0.9618], ["O", 0.6584, 0.3366, 0.6551], ["O", 0.1613, 0.1239, 0.7675], ["Ti", 0.0428, 0.1926, 0.7541], ["Ti", 0.6035, 0.4982, 0.7404], ["O", 0.4964, 0.4208, 0.7035], ["O", 0.199, 0.3358, 0.6531], ["Ti", 0.2657, 0.2937, 0.887], ["O", 0.8108, 0.9525, 0.9138], ["Sr", 0.3769, 0.3584, 0.8045], ["Ti", 0.35, 0.4587, 0.6846], ["O", 0.326, 0.1672, 0.6542], ["O", 0.0867, 0.8198, 0.7591], ["O", 0.288, 0.5715, 0.8395], ["O", 0.7541, 0.4959, 0.7107], ["Ti", 0.3989, 0.649, 0.8739], ["O", 0.8244, 0.1574, 0.9625], ["Ti", 0.1586, 0.6958, 0.6814], ["Ti", 0.9106, 0.5061, 0.8001], ["O", 0.6887, 0.1449, 0.8534], ["O", 0.6075, 0.0147, 0.905], ["O", 0.8378, 0.7029, 0.8654], ["Ti", 0.1716, 0.5456, 0.9397], ["O", 0.6747, 0.3496, 0.9625], ["O", 0.4361, 0.141, 0.8104], ["Ti", 0.7912, 0.1393, 0.8153], ["O", 0.9905, 0.5018, 0.9635], ["O", 0.791, 0.3385, 0.9036], ["Ti", 0.0932, 0.4387, 0.8467], ["O", 0.5944, 0.912, 0.7143], ["O", 0.8822, 0.6466, 0.8041], ["O", 0.332, 0.8243, 0.6979], ["Ti", 0.2024, 0.0064, 0.9342], ["O", 0.1993, 0.0432, 0.7073], ["Sr", 0.7668, 0.7855, 0.7991], ["O", 0.8335, 0.1786, 0.6549], ["Ti", 0.5576, 0.1831, 0.781], ["O", 0.5849, 0.5817, 0.8279], ["Ti", 0.6837, 0.0032, 0.9406], ["O", 0.2514, 0.2066, 0.8525], ["Ti", 0.2094, 0.0039, 0.7469], ["O", 0.1718, 0.8262, 0.6523], ["O", 0.3304, 0.6609, 0.6534], ["Ti", 0.1431, 0.5452, 0.7552], ["O", 0.6849, 0.8421, 0.9631], ["O", 0.9947, 0.9891, 0.9635], ["Sr", 0.8921, 0.3356, 0.695], ["O", 0.9527, 0.5025, 0.8533], ["O", 0.1536, 0.1368, 0.9107], ["Ti", 0.6372, 0.9414, 0.87], ["O", 0.759, 0.3128, 0.808], ["O", 0.1452, 0.3798, 0.7648], ["O", 0.4884, 0.4862, 0.9629], ["O", 0.3963, 0.061, 0.753], ["O", 0.6947, 0.5158, 0.918], ["Ti", 0.486, 0.7282, 0.7424], ["Sr", 0.2945, 0.8082, 0.8114], ["Ti", 0.8384, 0.4823, 0.9314], ["O", 0.6298, 0.3893, 0.8598], ["O", 0.908, 0.1315, 0.724], ["O", 0.6369, 0.8495, 0.7645], ["O", 0.3061, 0.6722, 0.9646], ["O", 0.6815, 0.1825, 0.7368], ["O", 0.1665, 0.3866, 0.9601], ["O", 0.0227, 0.5236, 0.655], ["Ti", 0.6329, 0.5745, 0.8645], ["O", 0.0172, 0.023, 0.6541], ["Sr", 0.4147, 0.0931, 0.867], ["O", 0.6275, 0.0535, 0.7889], ["Sr", 0.4673, 0.1023, 0.6963], ["O", 0.4989, 0.4972, 0.6526], ["O", 0.7716, 0.6816, 0.7475], ["Ti", 0.8652, 0.8482, 0.9383], ["O", 0.7789, 0.9795, 0.8376], ["O", 0.0, 0.8461, 0.912], ["O", 0.1245, 0.3582, 0.8796], ["O", 0.6377, 0.8204, 0.6534], ["Sr", 0.988, 0.0032, 0.8697], ["Ti", 0.526, 0.3683, 0.9391], ["O", 0.5026, 0.9793, 0.6536], ["O", 0.1699, 0.8641, 0.9642], ["Ti", 0.7233, 0.0457, 0.7456], ["Ti", 0.0059, 0.7125, 0.8796], ["O", 0.2875, 0.6229, 0.9062], ["O", 0.1356, 0.5409, 0.7148], ["O", 0.4538, 0.8522, 0.8565], ["O", 0.1036, 0.5628, 0.8013], ["O", 0.6077, 0.7532, 0.8774], ["O", 0.1448, 0.8343, 0.8566], ["O", 0.5749, 0.3659, 0.7683], ["O", 0.3259, 0.709, 0.7618], ["O", 0.3022, 0.9705, 0.9112], ["Ti", 0.7644, 0.3404, 0.863], ["Ti", 0.9312, 0.6662, 0.7375], ["O", 0.5327, 0.9938, 0.9637], ["O", 0.9838, 0.275, 0.8262], ["O", 0.0178, 0.6, 0.9125], ["O", 0.9414, 0.5118, 0.7561], ["Ti", 0.17, 0.1467, 0.6769], ["Ti", 0.6652, 0.4916, 0.6749], ["O", 0.8829, 0.1033, 0.7793], ["O", 0.8392, 0.6813, 0.9631], ["O", 0.2143, 0.3011, 0.706]]}, "structure_after_r2scan": {"lattice_angstrom": [[9.228, 5.328, 0.0], [-9.228, 5.328, 0.0], [0.0, 0.0, 44.454]], "sites_fractional": [["Si", 0.0035, 0.4992, 0.618], ["Si", 0.164, 0.8288, 0.6164], ["Si", 0.9983, 0.9986, 0.6172], ["Si", 0.1694, 0.3313, 0.6177], ["Si", 0.3307, 0.6641, 0.616], ["Si", 0.3318, 0.1632, 0.616], ["Si", 0.496, 0.4973, 0.616], ["Si", 0.6624, 0.8296, 0.6167], ["Si", 0.5001, 0.9937, 0.617], ["Si", 0.663, 0.3277, 0.6155], ["Si", 0.8266, 0.6593, 0.6175], ["Si", 0.8318, 0.1666, 0.6197], ["C", 0.1657, 0.6647, 0.6019], ["C", 0.3328, 0.997, 0.6032], ["C", 0.1658, 0.1642, 0.6025], ["C", 0.3314, 0.4981, 0.6025], ["C", 0.4974, 0.8292, 0.6017], ["C", 0.4974, 0.3309, 0.6022], ["C", 0.6641, 0.6638, 0.6026], ["C", 0.8314, 0.9983, 0.604], ["C", 0.6644, 0.1627, 0.6029], ["C", 0.8331, 0.496, 0.6034], ["C", 0.9956, 0.8292, 0.6039], ["C", 0.0017, 0.3314, 0.6041], ["Si", 0.1665, 0.6661, 0.5598], ["Si", 0.3335, 0.9995, 0.5602], ["Si", 0.1662, 0.1664, 0.56], ["Si", 0.3327, 0.4997, 0.5599], ["Si", 0.4994, 0.8326, 0.5597], ["Si", 0.4993, 0.3327, 0.5597], ["Si", 0.6662, 0.6663, 0.56], ["Si", 0.8329, 0.9999, 0.5608], ["Si", 0.6664, 0.1658, 0.5603], ["Si", 0.8337, 0.4993, 0.5604], ["Si", 0.9986, 0.8323, 0.5605], ["Si", 0.0004, 0.333, 0.5609], ["C", 0.1667, 0.5, 0.5458], ["C", 0.3333, 0.8333, 0.5458], ["C", 0.1667, 1.0, 0.5458], ["C", 0.3333, 0.3333, 0.5458], ["C", 0.5, 0.6667, 0.5458], ["C", 0.5, 0.1667, 0.5458], ["C", 0.6667, 0.5, 0.5458], ["C", 0.8333, 0.8333, 0.5458], ["C", 0.6667, 1.0, 0.5458], ["C", 0.8333, 0.3333, 0.5458], ["C", 0.0, 0.6667, 0.5458], ["C", 0.0, 0.1667, 0.5458], ["Si", 0.1667, 0.5, 0.5032], ["Si", 0.3333, 0.8333, 0.5032], ["Si", 0.1667, 1.0, 0.5032], ["Si", 0.3333, 0.3333, 0.5032], ["Si", 0.5, 0.6667, 0.5032], ["Si", 0.5, 0.1667, 0.5032], ["Si", 0.6667, 0.5, 0.5032], ["Si", 0.8333, 0.8333, 0.5032], ["Si", 0.6667, 1.0, 0.5032], ["Si", 0.8333, 0.3333, 0.5032], ["Si", 0.0, 0.6667, 0.5032], ["Si", 0.0, 0.1667, 0.5032], ["C", 0.1667, 0.6667, 0.489], ["C", 0.3333, 0.0, 0.489], ["C", 0.1667, 0.1667, 0.489], ["C", 0.3333, 0.5, 0.489], ["C", 0.5, 0.8333, 0.489], ["C", 0.5, 0.3333, 0.489], ["C", 0.6667, 0.6667, 0.489], ["C", 0.8333, 0.0, 0.489], ["C", 0.6667, 0.1667, 0.489], ["C", 0.8333, 0.5, 0.489], ["C", 0.0, 0.8333, 0.489], ["C", 0.0, 0.3333, 0.489], ["Si", 0.1667, 0.6667, 0.4465], ["Si", 0.3333, 0.0, 0.4465], ["Si", 0.1667, 0.1667, 0.4465], ["Si", 0.3333, 0.5, 0.4465], ["Si", 0.5, 0.8333, 0.4465], ["Si", 0.5, 0.3333, 0.4465], ["Si", 0.6667, 0.6667, 0.4465], ["Si", 0.8333, 0.0, 0.4465], ["Si", 0.6667, 0.1667, 0.4465], ["Si", 0.8333, 0.5, 0.4465], ["Si", 0.0, 0.8333, 0.4465], ["Si", 0.0, 0.3333, 0.4465], ["C", 1.0, 0.5, 0.4325], ["C", 0.1667, 0.8333, 0.4325], ["C", 0.0, 0.0, 0.4325], ["C", 0.1667, 0.3333, 0.4325], ["C", 0.3333, 0.6667, 0.4325], ["C", 0.3333, 0.1667, 0.4325], ["C", 0.5, 0.5, 0.4325], ["C", 0.6667, 0.8333, 0.4325], ["C", 0.5, 1.0, 0.4325], ["C", 0.6667, 0.3333, 0.4325], ["C", 0.8333, 0.6667, 0.4325], ["C", 0.8333, 0.1667, 0.4325], ["Si", 1.0, 0.5, 0.3899], ["Si", 0.1667, 0.8333, 0.3899], ["Si", 0.0, 0.0, 0.3899], ["Si", 0.1667, 0.3333, 0.3899], ["Si", 0.3333, 0.6667, 0.3899], ["Si", 0.3333, 0.1667, 0.3899], ["Si", 0.5, 0.5, 0.3899], ["Si", 0.6667, 0.8333, 0.3899], ["Si", 0.5, 1.0, 0.3899], ["Si", 0.6667, 0.3333, 0.3899], ["Si", 0.8333, 0.6667, 0.3899], ["Si", 0.8333, 0.1667, 0.3899], ["C", 0.1667, 0.6667, 0.3757], ["C", 0.3333, 0.0, 0.3757], ["C", 0.1667, 0.1667, 0.3757], ["C", 0.3333, 0.5, 0.3757], ["C", 0.5, 0.8333, 0.3757], ["C", 0.5, 0.3333, 0.3757], ["C", 0.6667, 0.6667, 0.3757], ["C", 0.8333, 0.0, 0.3757], ["C", 0.6667, 0.1667, 0.3757], ["C", 0.8333, 0.5, 0.3757], ["C", 0.0, 0.8333, 0.3757], ["C", 0.0, 0.3333, 0.3757], ["H", 0.1667, 0.6667, 0.3516], ["H", 0.3333, 0.0, 0.3516], ["H", 0.1667, 0.1667, 0.3516], ["H", 0.3333, 0.5, 0.3516], ["H", 0.5, 0.8333, 0.3516], ["H", 0.5, 0.3333, 0.3516], ["H", 0.6667, 0.6667, 0.3516], ["H", 0.8333, 0.0, 0.3516], ["H", 0.6667, 0.1667, 0.3516], ["H", 0.8333, 0.5, 0.3516], ["H", 0.0, 0.8333, 0.3516], ["H", 0.0, 0.3333, 0.3516], ["Si", 0.9992, 0.5032, 0.0003], ["Si", 0.1671, 0.8405, 0.9999], ["Si", 0.0003, 0.0028, 0.0006], ["Si", 0.1677, 0.3437, 0.9972], ["Si", 0.3322, 0.6712, 0.0008], ["Si", 0.337, 0.1682, 0.999], ["Si", 0.4992, 0.4997, 0.999], ["Si", 0.6671, 0.8355, 0.0001], ["Si", 0.5028, 0.0019, 0.9998], ["Si", 0.6693, 0.3367, 0.0003], ["Si", 0.8345, 0.6738, 0.9993], ["Si", 0.8323, 0.1683, 0.9993], ["C", 0.1652, 0.6706, 0.014], ["C", 0.3363, 0.0028, 0.014], ["C", 0.169, 0.1733, 0.0116], ["C", 0.3345, 0.5036, 0.0132], ["C", 0.5007, 0.8348, 0.0141], ["C", 0.5015, 0.3352, 0.0138], ["C", 0.6653, 0.6678, 0.0132], ["C", 0.8337, 0.0027, 0.0141], ["C", 0.668, 0.1702, 0.014], ["C", 0.8341, 0.5052, 0.0134], ["C", 0.0, 0.837, 0.0147], ["C", 0.9996, 0.3356, 0.0131], ["Si", 0.1661, 0.6675, 0.0565], ["Si", 0.3341, 0.0006, 0.0564], ["Si", 0.1672, 0.1683, 0.0557], ["Si", 0.3334, 0.5002, 0.0561], ["Si", 0.5001, 0.8333, 0.0566], ["Si", 0.5001, 0.3332, 0.0564], ["Si", 0.6661, 0.6667, 0.0562], ["Si", 0.8333, 0.0003, 0.0566], ["Si", 0.6667, 0.1673, 0.0565], ["Si", 0.8335, 0.5011, 0.0564], ["Si", 0.9997, 0.8336, 0.0567], ["Si", 0.9999, 0.3333, 0.0561], ["C", 0.1667, 0.5, 0.0707], ["C", 0.3333, 0.8333, 0.0707], ["C", 0.1667, 1.0, 0.0707], ["C", 0.3333, 0.3333, 0.0707], ["C", 0.5, 0.6667, 0.0707], ["C", 0.5, 0.1667, 0.0707], ["C", 0.6667, 0.5, 0.0707], ["C", 0.8333, 0.8333, 0.0707], ["C", 0.6667, 1.0, 0.0707], ["C", 0.8333, 0.3333, 0.0707], ["C", 0.0, 0.6667, 0.0707], ["C", 0.0, 0.1667, 0.0707], ["Si", 0.1667, 0.5, 0.1133], ["Si", 0.3333, 0.8333, 0.1133], ["Si", 0.1667, 1.0, 0.1133], ["Si", 0.3333, 0.3333, 0.1133], ["Si", 0.5, 0.6667, 0.1133], ["Si", 0.5, 0.1667, 0.1133], ["Si", 0.6667, 0.5, 0.1133], ["Si", 0.8333, 0.8333, 0.1133], ["Si", 0.6667, 1.0, 0.1133], ["Si", 0.8333, 0.3333, 0.1133], ["Si", 0.0, 0.6667, 0.1133], ["Si", 0.0, 0.1667, 0.1133], ["C", 0.1667, 0.6667, 0.1275], ["C", 0.3333, 0.0, 0.1275], ["C", 0.1667, 0.1667, 0.1275], ["C", 0.3333, 0.5, 0.1275], ["C", 0.5, 0.8333, 0.1275], ["C", 0.5, 0.3333, 0.1275], ["C", 0.6667, 0.6667, 0.1275], ["C", 0.8333, 0.0, 0.1275], ["C", 0.6667, 0.1667, 0.1275], ["C", 0.8333, 0.5, 0.1275], ["C", 0.0, 0.8333, 0.1275], ["C", 0.0, 0.3333, 0.1275], ["Si", 0.1667, 0.6667, 0.1699], ["Si", 0.3333, 0.0, 0.1699], ["Si", 0.1667, 0.1667, 0.1699], ["Si", 0.3333, 0.5, 0.1699], ["Si", 0.5, 0.8333, 0.1699], ["Si", 0.5, 0.3333, 0.1699], ["Si", 0.6667, 0.6667, 0.1699], ["Si", 0.8333, 0.0, 0.1699], ["Si", 0.6667, 0.1667, 0.1699], ["Si", 0.8333, 0.5, 0.1699], ["Si", 0.0, 0.8333, 0.1699], ["Si", 0.0, 0.3333, 0.1699], ["C", 1.0, 0.5, 0.184], ["C", 0.1667, 0.8333, 0.184], ["C", 0.0, 0.0, 0.184], ["C", 0.1667, 0.3333, 0.184], ["C", 0.3333, 0.6667, 0.184], ["C", 0.3333, 0.1667, 0.184], ["C", 0.5, 0.5, 0.184], ["C", 0.6667, 0.8333, 0.184], ["C", 0.5, 1.0, 0.184], ["C", 0.6667, 0.3333, 0.184], ["C", 0.8333, 0.6667, 0.184], ["C", 0.8333, 0.1667, 0.184], ["Si", 1.0, 0.5, 0.2266], ["Si", 0.1667, 0.8333, 0.2266], ["Si", 0.0, 0.0, 0.2266], ["Si", 0.1667, 0.3333, 0.2266], ["Si", 0.3333, 0.6667, 0.2266], ["Si", 0.3333, 0.1667, 0.2266], ["Si", 0.5, 0.5, 0.2266], ["Si", 0.6667, 0.8333, 0.2266], ["Si", 0.5, 1.0, 0.2266], ["Si", 0.6667, 0.3333, 0.2266], ["Si", 0.8333, 0.6667, 0.2266], ["Si", 0.8333, 0.1667, 0.2266], ["C", 0.1667, 0.6667, 0.2407], ["C", 0.3333, 0.0, 0.2407], ["C", 0.1667, 0.1667, 0.2407], ["C", 0.3333, 0.5, 0.2407], ["C", 0.5, 0.8333, 0.2407], ["C", 0.5, 0.3333, 0.2407], ["C", 0.6667, 0.6667, 0.2407], ["C", 0.8333, 0.0, 0.2407], ["C", 0.6667, 0.1667, 0.2407], ["C", 0.8333, 0.5, 0.2407], ["C", 0.0, 0.8333, 0.2407], ["C", 0.0, 0.3333, 0.2407], ["H", 0.1667, 0.6667, 0.2648], ["H", 0.3333, 0.0, 0.2648], ["H", 0.1667, 0.1667, 0.2648], ["H", 0.3333, 0.5, 0.2648], ["H", 0.5, 0.8333, 0.2648], ["H", 0.5, 0.3333, 0.2648], ["H", 0.6667, 0.6667, 0.2648], ["H", 0.8333, 0.0, 0.2648], ["H", 0.6667, 0.1667, 0.2648], ["H", 0.8333, 0.5, 0.2648], ["H", 0.0, 0.8333, 0.2648], ["H", 0.0, 0.3333, 0.2648], ["O", 0.5066, 0.544, 0.757], ["O", 0.4433, 0.2443, 0.9083], ["O", 0.0265, 0.655, 0.7088], ["Ti", 0.4985, 0.8157, 0.6783], ["O", 0.4606, 0.4739, 0.8853], ["O", 0.7961, 0.6316, 0.6543], ["O", 0.4617, 0.6365, 0.7013], ["O", 0.3496, 0.1682, 0.9621], ["O", 0.6453, 0.3265, 0.653], ["O", 0.1665, 0.0869, 0.7651], ["Ti", 0.0669, 0.1728, 0.7505], ["Ti", 0.6133, 0.4656, 0.7397], ["O", 0.4847, 0.4084, 0.7044], ["O", 0.1962, 0.3297, 0.6551], ["Ti", 0.2995, 0.2825, 0.888], ["O", 0.8001, 0.9601, 0.912], ["Sr", 0.4055, 0.3399, 0.8067], ["Ti", 0.3295, 0.4432, 0.6883], ["O", 0.3271, 0.1601, 0.6539], ["O", 0.1238, 0.7986, 0.7618], ["O", 0.3217, 0.5363, 0.8393], ["O", 0.7183, 0.4271, 0.7082], ["Ti", 0.4182, 0.6221, 0.8742], ["O", 0.8193, 0.1567, 0.9624], ["Ti", 0.1667, 0.6902, 0.6793], ["Ti", 0.9367, 0.464, 0.8006], ["O", 0.7235, 0.1261, 0.8551], ["O", 0.5883, 0.9983, 0.904], ["O", 0.8717, 0.6855, 0.8667], ["Ti", 0.1835, 0.5399, 0.9395], ["O", 0.6786, 0.3471, 0.9625], ["O", 0.4583, 0.1096, 0.8108], ["Ti", 0.8038, 0.1018, 0.8127], ["O", 0.9985, 0.5037, 0.9628], ["O", 0.8207, 0.3275, 0.9075], ["Ti", 0.1166, 0.4042, 0.843], ["O", 0.602, 0.9019, 0.7144], ["O", 0.9038, 0.6055, 0.7948], ["O", 0.3328, 0.816, 0.6984], ["Ti", 0.1937, 0.0055, 0.9349], ["O", 0.2067, 0.0141, 0.7058], ["Sr", 0.7829, 0.7494, 0.7996], ["O", 0.8281, 0.1776, 0.6552], ["Ti", 0.5786, 0.1564, 0.7805], ["O", 0.6138, 0.5592, 0.8315], ["Ti", 0.6731, 0.0071, 0.9402], ["O", 0.2807, 0.1876, 0.8545], ["Ti", 0.229, 0.9784, 0.745], ["O", 0.1615, 0.8183, 0.6531], ["O", 0.3253, 0.662, 0.6537], ["Ti", 0.1764, 0.5157, 0.7529], ["O", 0.68, 0.8476, 0.9625], ["O", 0.9965, 0.9941, 0.9631], ["Sr", 0.9042, 0.3346, 0.6962], ["O", 0.9636, 0.4469, 0.8479], ["O", 0.1674, 0.1449, 0.9143], ["Ti", 0.6526, 0.9177, 0.873], ["O", 0.7783, 0.2738, 0.8032], ["O", 0.1777, 0.3537, 0.7654], ["O", 0.4941, 0.4809, 0.962], ["O", 0.4162, 0.0478, 0.7513], ["O", 0.7041, 0.5021, 0.9164], ["Ti", 0.5143, 0.7108, 0.7416], ["Sr", 0.3179, 0.7872, 0.8101], ["Ti", 0.8571, 0.4812, 0.9303], ["O", 0.6593, 0.3679, 0.8613], ["O", 0.9211, 0.1142, 0.7221], ["O", 0.6794, 0.8304, 0.7609], ["O", 0.3156, 0.6722, 0.9638], ["O", 0.7003, 0.1669, 0.7393], ["O", 0.1703, 0.3827, 0.9605], ["O", 0.0254, 0.5173, 0.6547], ["Ti", 0.6727, 0.5606, 0.8681], ["O", 0.0165, 0.013, 0.6544], ["Sr", 0.4269, 0.0578, 0.8683], ["O", 0.6347, 0.0119, 0.7888], ["Sr", 0.4979, 0.1149, 0.696], ["O", 0.4903, 0.4884, 0.6533], ["O", 0.7886, 0.6415, 0.7461], ["Ti", 0.8572, 0.855, 0.9386], ["O", 0.7811, 0.9441, 0.8369], ["O", 0.9877, 0.8612, 0.9121], ["O", 0.1462, 0.3311, 0.8776], ["O", 0.6375, 0.8176, 0.6532], ["Sr", 0.0002, 0.0553, 0.8707], ["Ti", 0.5375, 0.3634, 0.9387], ["O", 0.5009, 0.974, 0.6538], ["O", 0.168, 0.8641, 0.9639], ["Ti", 0.744, 0.0269, 0.7441], ["Ti", 0.0623, 0.7579, 0.8845], ["O", 0.2937, 0.5959, 0.9053], ["O", 0.1816, 0.5013, 0.7123], ["O", 0.4713, 0.8215, 0.8575], ["O", 0.1314, 0.5261, 0.8024], ["O", 0.6271, 0.7308, 0.8804], ["O", 0.1708, 0.8062, 0.8526], ["O", 0.5831, 0.3372, 0.7689], ["O", 0.3496, 0.6874, 0.7608], ["O", 0.2392, 0.9239, 0.9055], ["Ti", 0.7894, 0.3149, 0.8664], ["Ti", 0.9592, 0.6395, 0.7466], ["O", 0.5239, 0.9964, 0.9635], ["O", 0.0087, 0.2288, 0.8264], ["O", 0.032, 0.6033, 0.9108], ["O", 0.977, 0.4727, 0.7553], ["Ti", 0.1719, 0.1237, 0.6777], ["Ti", 0.6505, 0.476, 0.6742], ["O", 0.9034, 0.0904, 0.7772], ["O", 0.836, 0.6908, 0.9624], ["O", 0.2066, 0.2642, 0.7085]]}, "definitions": "The barrier for holes is the channel's valence edge less the insulator's, and that for electrons is the insulator's conduction edge less the channel's. By our own rule, the glass's valence edge passes over one filled level for every 20 anions, which in oxides usually puts it 0.2 to 0.7 eV under the highest, and with nitrogen can put it further. Its conduction edge passes over up to as many empty levels that are spread over fewer than ten atoms.", "run_times": ["r²SCAN and HSE06 on the channel's crystal (8 atoms): 8 s on 16 vCPUs (Intel Xeon).", "melt, quench and vibrations of the glass with PET-MAD, 6 runs (98 atoms): 1,017 to 2,001 s each on 4 vCPUs (AMD EPYC, Intel Xeon).", "r²SCAN relaxation of the glass in the DFT code, 6 runs (98 atoms): 176 to 836 s each on 16 vCPUs (Intel Xeon).", "levels of the glass in the DFT code, once with HSE06 and twice with dielectric-dependent PBE0, 6 runs (98 atoms): 339 to 502 s each on 16 vCPUs (Intel Xeon).", "melt and quench of the insulator on the channel with PET-MAD, 10 runs (278 atoms): 1,322 to 4,256 s each on 16 vCPUs (AMD EPYC).", "r²SCAN relaxation of the stack in the DFT code, 10 runs (374 atoms): 235 to 494 s each on 16 vCPUs (Intel Xeon)."]}